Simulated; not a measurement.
{"formula": "Na2LiNpO4", "space_group": "P2/m", "property": "magnetic ground state among collinear orders", "method": {"name": "r²SCAN+U (U = 1 eV on Np)", "program": "dft", "known_error": "Our tests don't give its error for the magnetic order of a compound of Np or Pu, and it can choose the wrong order, or give one to a crystal that really has none."}, "notes": ["The moments are spins alone, and a site's is that within a sphere whose radius is about 0.4 of its atom's shortest bond.", "A label such as O1 counts that element's sites, in the structure's order.", "The values with spin–orbit coupling rest on a further run, with no atom moved and the spins started along c. All the others leave it out. A small change in an actinide's spin doesn't show that the coupling matters little.", "The moments on neptunium are the spins alone, without the orbital moment, which opposes the spin and is usually as large or larger. The real moments on neptunium, and their order, may be quite different, or they may vanish."], "caution": "Some of these results are doubtful; see the notes after them.", "values": {"magnetic_order": "ferromagnetic", "kind_of_order_is_decided_in_this_method": false, "net_moment_μB_per_formula_unit": 2.0, "magnetisation_T": 0.23, "site_moments_μB": {"Np": 1.72, "O1": -0.09}, "with_spin_orbit": {"sizes_of_spin_moments_μB": {"Np": 1.61}, "net_spin_moment_μB_per_formula_unit": 1.9}, "without_it_on_the_same_k_points": {"sizes_of_spin_moments_μB": {"Np": 1.72}, "net_spin_moment_μB_per_formula_unit": 2.0}, "list_of_orders": [{"order": "parallel spins", "energy_meV_per_magnetic_atom": 0}, {"order": "spins opposed in none of the Np–Np pairs at 3.45 Å, none at 5.35 Å and all at 5.64 Å", "energy_meV_per_magnetic_atom": 0.3}, {"order": "spins opposed in none of the Np–Np pairs at 3.45 Å, all at 5.35 Å and none at 5.64 Å", "energy_meV_per_magnetic_atom": 0.3}, {"order": "spins opposed in none of the Np–Np pairs at 3.45 Å, all at 5.35 Å and all at 5.64 Å", "energy_meV_per_magnetic_atom": 0.6}, {"order": "spins opposed in all of the Np–Np pairs at 3.45 Å, none at 5.35 Å and none at 5.64 Å", "energy_meV_per_magnetic_atom": 11.2}]}, "structure": {"cell": {"a": 5.346, "b": 3.452, "c": 5.638, "beta": 105.41}, "sites": [["Na", "1a", 0, 0, 0], ["Na", "1e", 0.5, 0.5, 0], ["Li", "1f", 0, 0.5, 0.5], ["Np", "1g", 0.5, 0, 0.5], ["O", "2m", 0.2727, 0, 0.7238], ["O", "2n", 0.2618, 0.5, 0.2931]], "relaxed_in": "r²SCAN+U (U = 1 eV on Np)", "starting_structure": "a calculated one from the Alexandria database"}, "ground_state": {"method": "r²SCAN+U", "program": "dft", "energy_above_hull_meV_per_atom": 24}, "notes_on_the_results": {"notes": ["By their coarse meshes of k-points, the list's energies can be several meV off.", "The magnetic order is undecided, since the lowest states are too close to rank with confidence. One of them has opposed spins and no net moment, and the values are for another.", "This is the lowest state found from ten collinear starts. The list's distances and energies, per Np, are from rougher runs with fewer k-points, on the structure relaxed from parallel spins. With the full k-points, and relaxed only where that promised a gain, the best other state lies 0.2 meV per Np higher. The list leaves out further states, from +6.0 up.", "The electrons with a U may settle in several states, and this is the lowest that a search found in this cell."]}}